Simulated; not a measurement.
{"formula": "Ca2CuZn3Al4", "space_group": "P-4m2", "property": "plasma frequency and Fermi velocity", "method": {"name": "r²SCAN", "program": "The DFT code and BoltzTraP2 26.3.1", "known_error": "In our tests on 28 metals, its plasma frequencies missed the measured ones by 13% in the median and were mostly too high, most of all in the magnets Fe and FeSn, at 1.7 and 2.6 times the measured."}, "notes": ["BoltzTraP2 interpolated the bands from 693 irreducible k-points. The sums over the Fermi surface are at 300 K, without spin–orbit coupling. The plasma frequency is Drude's, unscreened. All electrons are taken to have one mean free path λ, which isn't calculated. Correlations that make electrons heavier are left out."], "structure": {"cell": {"a": 4.174, "c": 10.834}, "sites": [["Ca", "2g", 0, 0.5, 0.2434], ["Cu", "1a", 0, 0, 0], ["Zn", "1b", 0.5, 0.5, 0], ["Zn", "2g", 0, 0.5, 0.6421], ["Al", "1c", 0.5, 0.5, 0.5], ["Al", "1d", 0, 0, 0.5], ["Al", "2g", 0, 0.5, 0.8749]], "relaxed_in": "r²SCAN", "starting_structure": "a calculated one from the Alexandria database"}, "values": {"plasma_frequency_eV": 6.02, "rms_fermi_velocity_1e5_m_per_s": 8.52, "resistivity_times_mean_free_path_1e-16_ohm_m2": 11.8, "lowest_plasma_frequency_eV": 5.67, "highest_plasma_frequency_eV": 6.19, "resistivity_times_mean_free_path_along_best_axis_1e-16_ohm_m2": 10.9, "resistivity_times_mean_free_path_along_worst_axis_1e-16_ohm_m2": 14.1}, "ground_state": {"method": "r²SCAN", "program": "dft", "energy_above_hull_meV_per_atom": 62, "magnetic_order": "none"}, "notes_on_the_results": {"notes": ["The plasma frequency is 6.19 eV in the ab plane and 5.67 along c, with a root mean square of 6.02. On their own k-mesh, these sums have 0.36 states per eV and atom at the Fermi level.", "The resistivity times λ is 10.9 × 10⁻¹⁶ Ω m² in the ab plane and 14.1 along c, with a harmonic mean of 11.8."]}, "run_times": {"this_property": ["r²SCAN single point with band energies (10 atoms, 256 k-points, bands at 50 k-points): 24 s on 4 vCPUs (Intel Xeon).", "r²SCAN single point with band energies, 6 runs (10 atoms, 256 k-points): from 11 s (bands at 276 k-points) to 24 s (bands at 693 k-points) on 16 vCPUs (AMD EPYC), summing to 1.7 min.", "BoltzTraP2, band interpolation and Boltzmann transport, 4 runs (10 atoms, 6 bands): from 9 s (50 irreducible k-points) to 11 s (276 irreducible k-points) on 4 vCPUs (AMD EPYC), summing to 38 s.", "Together these used 32 vCPU-minutes."]}}